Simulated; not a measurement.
{"formula": "Co3O4", "space_group": "Fd-3m", "property": "dielectric response", "method": {"name": "PBEsol+U (U = 3.32 eV on Co) perturbation theory, at 0 K, in its magnetic order and averaged over that order's domains", "program": "dft", "known_error": "In our tests of PBEsol on magnetic insulators, nearly all with a U, the electronic permittivity was typically 17% above the measured one (17 crystals, whose mean errors ran from 5 to 40%), and the static one typically 15% off, mostly too high, and at worst by about 43% (19, many measured at room temperature)."}, "notes": ["The indices and the reflectance, at normal incidence, hold well below the gap and above the vibrations, and the polarisability is by Clausius and Mossotti's relation.", "Tensors have x along a and y in the plane of a and b, and a Born tensor is that of the atom at its site's listed position, with a row for each direction of the field. An element's sites are numbered in the structure's order.", "The listed frequencies are harmonic, at Γ and transverse, with each degenerate set given once. Stability away from Γ wasn't calculated.", "The remaining notes are on the crystal's structure and ground state.", "In our tests on oxides, the gap in r²SCAN with a U missed measured ones by 0.5 eV on average, and was about as often too wide as too narrow.", "r²SCAN+U can choose the wrong magnetic order, or give one to a crystal that really has none."], "values": {"static_permittivity": 11.1, "electronic_permittivity": 8.13, "ionic_permittivity": 2.99, "refractive_index": 2.85, "principal_refractive_indices": [2.852, 2.852, 2.852], "birefringence": 0.0, "reflectance_below_the_gap": 0.231, "electronic_polarisability_Å3_per_formula_unit": 10.9, "static_permittivity_tensor": [[11.1, 0, 0], [0, 11.1, 0], [0, 0, 11.1]], "electronic_permittivity_tensor": [[8.13, 0, 0], [0, 8.13, 0], [0, 0, 8.13]], "born_charges_e": [{"site": "Co1", "mean": 2.38}, {"site": "Co2", "mean": 2.33, "tensor": [[2.33, 0.6, 0.6], [0.6, 2.33, 0.6], [0.6, 0.6, 2.33]]}, {"site": "O", "mean": -1.76, "tensor": [[-1.76, 0.03, 0.03], [0.03, -1.76, 0.03], [0.03, 0.03, -1.76]]}], "infrared_active_frequencies_cm-1": [222, 394, 580, 665], "permittivity_that_each_adds": [0.72, 0.16, 1.65, 0.45], "other_optical_frequencies_cm-1": [197, 240, 368, 470, 478, 502, 529, 534, 539, 624, 680, 697], "highest_polar_longitudinal_frequency_cm-1": 699}, "measured": ["The measured highest Raman-active phonon that isn't an LO mode is about 690 cm⁻¹, at room temperature, by Raman scattering, on a polycrystal (Meena et al., Indian Journal of Pure & Applied Physics, 2018).", "A measured frequency includes anharmonicity, which a harmonic one leaves out, and a mode that the measurement doesn't see can lie higher.", "Measured: highest zone-centre phonon 694 cm⁻¹ (spinel, powder, Raman spectroscopy).", "Measured: highest zone-centre phonon 691 cm⁻¹ (normal cubic spinel, Raman).", "Measured: highest zone-centre phonon 691 cm⁻¹ (spinel, 312 K, A1g, Raman-active modes only)."], "structure": {"origin_choice": 2, "cell": {"a": 8.084}, "sites": [["Co", "8a", 0.125, 0.125, 0.125], ["Co", "16d", 0.5, 0.5, 0.5], ["O", "32e", 0.2639, 0.2639, 0.2639]], "relaxed_in": "r²SCAN+U (U = 2.3 eV on Co)", "starting_structure": "a measured one from the Crystallography Open Database"}, "ground_state": {"method": "r²SCAN+U", "program": "dft", "energy_above_hull_meV_per_atom": 0, "magnetic_order": "antiferromagnetic"}, "notes_on_the_results": {"notes": ["Perturbation theory here doesn't take r²SCAN+U with spin, so the crystal was relaxed again in PBEsol+U, with a U of 3.32 eV on Co. These results are for that crystal, and the structure that is given is the one from which it began. The new cell is 1.5% smaller, and its gap on the k-mesh is 1.94 eV.", "Of the 2.99 that the ions add to the mean permittivity, 1.65 comes from the vibration at 580 cm⁻¹ (kinetic energy 69% O and 31% Co), 0.72 from that at 222 cm⁻¹ (88% Co and 12% O) and 0.45 from that at 665 cm⁻¹ (85% O and 15% Co). The polar vibrations' mean frequency, weighted by what each adds and taken over inverse squares, is 372 cm⁻¹.", "The lowest optical vibration's kinetic energy is 93% Co, and the highest one's 100% O.", "The structure's symmetry forbids piezoelectricity."]}, "run_times": {"this_property": ["PBEsol+U single point, 2 runs (28 atoms, 32 k-points, spin-polarised): 26 to 31 s each on 4 vCPUs (Intel Xeon).", "PBEsol+U single point (28 atoms, 196 k-points, spin-polarised): 20 s on 16 vCPUs (AMD EPYC).", "PBEsol+U search for the lowest filling of the orbitals (28 atoms, 16 k-points, spin-polarised, light settings): 2.1 min on 4 vCPUs (Intel Xeon).", "PBEsol+U relaxation (28 atoms, 32 k-points, spin-polarised, 5 steps): 29 s on 16 vCPUs (AMD EPYC).", "PBEsol+U single point with band energies, 3 runs (28 atoms, 196 k-points, spin-polarised): from 29 s (bands at 35 k-points) to 36 s (bands at 48 k-points) on 16 vCPUs (AMD EPYC), summing to 99 s.", "PBEsol+U DFPT Γ-point phonons, permittivity and Born charges with their ground state (28 atoms, 64 k-points, 128-point k-mesh for the field's response in a reduced basis, spin-polarised): 27 min on 16 vCPUs (AMD EPYC).", "Together these used 8.2 vCPU-hours."]}}